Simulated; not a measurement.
{"formula": "MgBr2·H2O", "space_group": "Pnma", "property": "spin–orbit splittings at the band edges", "method": {"name": "r²SCAN with spin–orbit coupling", "program": "dft", "known_error": "In our tests on 11 semiconductors with no atom heavier than tellurium, r²SCAN's split-off energies were typically 5% under the measured ones (in Carrier and Wei, arXiv:cond-mat/0403409), while its gaps are usually too narrow, and its spin splittings have had only one test against measurement (Sakano et al., arXiv:1205.3005)."}, "notes": ["The bands, and so the gap, were made self-consistent with spin–orbit coupling, with no atom moved.", "The crystal has an inversion, which with time reversal keeps every level twofold, so no band's spins are split.", "The remaining notes are on the crystal's structure and ground state.", "The gap in r²SCAN+rVV10 is typically 20 to 30% too narrow, by our tests."], "structure": {"cell": {"a": 9.255, "b": 3.833, "c": 11.665}, "sites": [["Mg", "4c", 0.1844, 0.25, 0.0247], ["O", "4c", 0.3266, 0.25, 0.1536], ["H", "4c", 0.3023, 0.25, 0.2348], ["H", "4c", 0.4311, 0.25, 0.1458], ["Br", "4c", 0.1784, 0.25, 0.4124], ["Br", "4c", 0.4711, 0.25, 0.6336]], "relaxed_in": "r²SCAN+rVV10", "starting_structure": "a guess, made by putting other elements into another crystal's structure, and relaxing or resizing it with learned potentials"}, "values": {"r²SCAN_gap_without_the_coupling_eV": 5.27, "r²SCAN_gap_with_the_coupling_eV": 5.14, "valence_top_at": "Γ", "conduction_bottom_at": "Γ", "valence_spin_splitting_meV": 0, "valence_spin_splitting_coefficient_α_eV_Å": 0, "conduction_spin_splitting_meV": 0, "conduction_spin_splitting_coefficient_α_eV_Å": 0}, "ground_state": {"method": "r²SCAN+rVV10", "program": "dft", "energy_above_hull_meV_per_atom": 0, "magnetic_order": "none"}, "notes_on_the_results": {"notes": ["Without the coupling, neither edge is a threefold level that lies clear of the other bands, so no split-off energy is given."]}, "run_times": {"this_property": ["r²SCAN single point (24 atoms, 24 k-points): 14 s on 4 vCPUs (AMD EPYC).", "r²SCAN single point (24 atoms, 96 k-points): 9 s on 16 vCPUs (AMD EPYC).", "r²SCAN single point with band energies (24 atoms, 24 k-points, bands at 66 k-points): 11 s on 16 vCPUs (AMD EPYC).", "r²SCAN single point with band energies (24 atoms, 24 k-points, bands at 4 k-points): 10 s on 4 vCPUs (AMD EPYC).", "r²SCAN+SOC single point with band energies (24 atoms, 24 k-points, with a search for the band edges over many further k-points): 15 s on 16 vCPUs (AMD EPYC).", "Together these used 11 vCPU-minutes."]}}